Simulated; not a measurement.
{"formula": "Mo2O4(P2O7)", "space_group": "Pnma", "property": "elastic stiffness", "method": {"name": "r²SCAN, from the stresses under small strains with the atoms relaxed, at 0 K", "program": "dft", "known_error": "In our tests of r²SCAN on semiconductors and insulators without moments, the bulk modulus was typically 6% from the measured one (167 crystals), and the shear modulus 4%, mostly too high (57)."}, "notes": ["The remaining notes are on the crystal's structure and ground state.", "A real form can lie above another if it is made at high pressure or temperature. DFT can also misrank two forms, as r²SCAN puts rutile above anatase, and hcp Co above bcc.", "In a wide-gap oxide of Ti, V, Nb, Ta, Mo or W, the gap in r²SCAN is typically 0 to 15% below the measured edge of absorption, by our tests."], "caution": "Some of these results are doubtful; see the notes after them.", "structure": {"cell": {"a": 12.681, "b": 6.315, "c": 10.621}, "sites": [["Mo", "4c", -0.0005, 0.25, 0.2231], ["Mo", "4c", 0.2498, 0.25, 0.4778], ["P", "4c", 0.0306, 0.25, 0.6883], ["P", "4c", 0.3436, 0.25, 0.9861], ["O", "4c", 0.046, 0.25, 0.0758], ["O", "4c", 0.107, 0.25, 0.5806], ["O", "4c", 0.112, 0.25, 0.3145], ["O", "4c", 0.3299, 0.25, 0.6019], ["O", "4c", 0.3363, 0.25, 0.3516], ["O", "4c", 0.4101, 0.25, 0.1006], ["O", "4c", 0.414, 0.25, 0.8633], ["O", "8d", 0.037, 0.0547, 0.7719], ["O", "8d", 0.2265, 0.5558, 0.4703]], "relaxed_in": "r²SCAN", "starting_structure": "a measured one from the Crystallography Open Database"}, "values": {"bulk_modulus_GPa": null, "shear_modulus_GPa": null, "young_modulus_GPa": null, "poisson_ratio": null, "elastically_stable": null, "elastic_constants_GPa": null, "density_g_per_cm3": 3.36}, "ground_state": {"method": "r²SCAN", "program": "dft", "energy_above_hull_meV_per_atom": 17, "magnetic_order": "none"}, "notes_on_the_results": {"notes": ["A strain of about 1% moves atoms by up to 0.17 Å, too far for the stresses to be taken as linear in it, so there are no reliable elastic constants. The crystal is very soft along that motion, or unstable. Atoms of the site O7, counting that element's sites in the structure's order, move furthest, one of them roughly along b, under the strain ε₁ = −1%, ε₄ = −1.5% (x along a and y in the plane of a and b).", "A linear fit to the stresses all the same gives, in GPa, C₁₁ = 38.2, C₁₂ = 14.3, C₁₃ = 16.7, C₂₂ = 219, C₂₃ = 12.5, C₃₃ = 26.3, C₄₄ = 2.9, C₅₅ = 28.4, C₆₆ = 2.6 (atoms relaxed under strains of about 1%, x along a and y in the plane of a and b). Hill's mean of those gives a bulk modulus of 32.0 GPa and a shear modulus of 14.1 GPa. These numbers may be far off, and don't count as results.", "The remaining notes are on the crystal's structure and ground state.", "The crystal lies 17 meV per atom above another structure of this formula, one built by analogy with a form of W₂P₂O₁₁, in space group Pnma too but with its atoms arranged differently."]}, "run_times": {"this_property": ["r²SCAN relaxation in a fixed cell for the elastic constants, 6 runs (60 atoms, 24 k-points): from 61 s to 93 s (both of those: 8 steps) on 16 vCPUs, summing to 7.0 min."]}}